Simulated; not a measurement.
{"formula": "InTeSe3", "space_group": "P2_1/m", "property": "Seebeck coefficient against doping and temperature", "of": {"carriers": "electrons"}, "method": {"name": "Boltzmann equation at a constant relaxation time, on HSE06's bands with spin–orbit coupling, as our own script fitted them to its levels and r²SCAN's", "program": "The DFT code and BoltzTraP2 26.3.1", "known_error": "In our tests on five undoped semimetals at 300 K, it had the wrong sign in two, and missed the measured coefficients by 8 to 79 μV/K, while it gave another, Fe₂VAl, a false gap of about 1 eV. In later tests with the DFT code on ScAs and WSi₂, whose bands overlap by over 1 eV, it had the right signs, and missed their small coefficients by up to 7 μV/K. Our only test on a doped crystal whose bands overlap by over 0.1 eV in r²SCAN was Cu₃SbSe₄, which is really a semiconductor, and there it missed measured coefficients by up to 370 μV/K. Our checks add no k-points between the lines that a note describes, so a value can occasionally be off by several times what they show, above all where many bands cross near an edge, as in a supercell."}, "notes": ["Each mass is that of one parabolic band with as many electrons and the same conductivity or Seebeck coefficient. Those are of the electrons alone, and count the undoped crystal's own among them. The Seebeck mass is null where no such band was found.", "While one sign of carrier conducts, the coefficient depends on how the relaxation time changes with energy, and not on its length. The second set of values has scattering in proportion to the density of states, which in doped crystals missed measurements by more, nearly always falling short, and sometimes had the wrong sign. Among undoped semimetals it had the measured sign in CoSi, NbP, NbAs, TaAs and ScAs, but on r²SCAN's bands not in Fe₂VAl.", "Doping only moves the Fermi level in the static crystal's bands, which is crude at 10²¹ per cm³. Phonon drag and polarons are left out, and whether the crystal can be so doped or so heated isn't calculated."], "caution": "Some of these results are doubtful; see the notes after them.", "structure": {"cell": {"a": 6.949, "b": 3.885, "c": 10.322, "beta": 92}, "sites": [["In", "2e", 0.2238, 0.25, 0.0188], ["Te", "2e", 0.3395, 0.25, 0.6468], ["Se", "2e", -0.0731, 0.25, 0.8403], ["Se", "2e", 0.5812, 0.25, 0.142], ["Se", "2e", 0.7505, 0.25, 0.5205]], "relaxed_in": "r²SCAN+rVV10", "starting_structure": "a calculated one from the Alexandria database"}, "values": {"net_doping_per_cm3": [1e+18, 1e+19, 1e+20, 1e+21], "seebeck_coefficient_microvolt_per_K": {"300 K": [1, 1, 0, -1], "600 K": [6, 6, 3, -7], "900 K": [13, 12, 9, -10]}, "seebeck_coefficient_with_scattering_by_density_of_states_microvolt_per_K": {"300 K": [-4, -4, -3, 0], "600 K": [-12, -12, -9, -2], "900 K": [-17, -17, -15, -2]}, "seebeck_coefficient_by_axis_microvolt_per_K": {"best conducting": {"300 K": [0, -1, -1, -2], "600 K": [0, 0, -1, -7], "900 K": [0, 0, -2, -10]}, "second": {"300 K": [4, 4, 4, 7], "600 K": [11, 11, 10, 10], "900 K": [23, 22, 21, 8]}, "third": {"300 K": [null, null, null, -24], "600 K": [191, 189, 154, -60], "900 K": [222, 221, 210, -83]}}, "conductivity_over_relaxation_time_1e18_per_ohm_m_s": {"300 K": [34, 34, 34, 38], "600 K": [34, 34, 34, 38], "900 K": [36, 36, 35, 38]}, "conductivity_over_relaxation_time_by_axis_1e18_per_ohm_m_s": {"best conducting": {"300 K": [83, 83, 84, 100], "600 K": [84, 84, 84, 98], "900 K": [85, 85, 86, 97]}, "second": {"300 K": [17, 17, 17, 13], "600 K": [17, 17, 17, 13], "900 K": [17, 17, 17, 14]}, "third": {"300 K": [null, null, null, 2.4], "600 K": [2.3, 2.2, 1.7, 2.6], "900 K": [4.3, 4.2, 3.4, 3.1]}}, "undoped_seebeck_coefficient_microvolt_per_K": {"300 K": 1, "600 K": 6, "900 K": 13}, "undoped_seebeck_coefficient_with_scattering_by_density_of_states_microvolt_per_K": {"300 K": -4, "600 K": -12, "900 K": -17}, "undoped_seebeck_coefficient_by_axis_microvolt_per_K": {"best conducting": {"300 K": 0, "600 K": 0, "900 K": 0}, "second": {"300 K": 4, "600 K": 11, "900 K": 23}, "third": {"300 K": null, "600 K": 191, "900 K": 222}}, "undoped_conductivity_over_relaxation_time_1e18_per_ohm_m_s": {"300 K": 34, "600 K": 34, "900 K": 36}, "undoped_conductivity_over_relaxation_time_by_axis_1e18_per_ohm_m_s": {"best conducting": {"300 K": 83, "600 K": 84, "900 K": 85}, "second": {"300 K": 17, "600 K": 17, "900 K": 17}, "third": {"300 K": null, "600 K": 2.3, "900 K": 4.3}}, "undoped_carriers_of_each_sign_per_cm3": {"300 K": 2.3e+20, "600 K": 2.5e+20, "900 K": 2.9e+20}, "fermi_level_above_the_conduction_band_bottom_eV": {"300 K": [0.28, 0.29, 0.32, 0.62], "600 K": [0.29, 0.29, 0.32, 0.62], "900 K": [0.3, 0.3, 0.33, 0.62]}, "conductivity_mass_in_electron_masses": {"300 K": [0.35, 0.36, 0.38, 0.73], "600 K": [0.38, 0.38, 0.4, 0.75], "900 K": [0.42, 0.42, 0.44, 0.78]}, "seebeck_mass_in_electron_masses": {"300 K": [0.32, 0.32, 0.33, null], "600 K": [0.34, 0.34, 0.34, 0.17], "900 K": [0.35, 0.35, 0.35, 0.23]}, "highest_power_factor_over_relaxation_time_1e10_W_per_m_K2_s": {"300 K": 0.28, "600 K": 0.28, "900 K": 0.39}, "doping_at_that_power_factor_per_cm3": {"300 K": 7e+20, "600 K": 7e+20, "900 K": 1e+21}, "seebeck_coefficient_at_that_power_factor_microvolt_per_K": {"300 K": -9, "600 K": -9, "900 K": -10}, "overlap_of_these_bands_eV": 0.5}, "ground_state": {"method": "r²SCAN+rVV10", "program": "dft", "energy_above_hull_meV_per_atom": 63, "magnetic_order": "none"}, "notes_on_the_results": {"notes": ["The bands are r²SCAN's, corrected by a fit to HSE06's own levels at 38 k-points. Near the edges the fit misses a point that is left out of it by about 4 meV, on average.", "The bands have an overlap of 0.50 eV, against an overlap of 0.44 eV in r²SCAN with spin–orbit coupling. A narrow gap or an overlap can change much with the method, and these results with it. HSE06 was made self-consistent on a thin k-mesh, which can widen a narrow gap by about 0.05 eV.", "Within 0.3 eV of their bottom, the conduction bands have minima at the zone-boundary point k = (0.5, 0.5, 0) (one valley). Here k is in the reciprocal axes of the conventional cell. Valleys with a barrier of under 15 meV between them count as one. Where two bands cross, the interpolation can make the crossing look like a valley.", "The sums count the calculated bands' states within 1.2 eV of the band edges, with BoltzTraP2's limit on the Fermi function's argument (fd._FD_XMAX) set to 60. For the second set, our script finds the mean squared velocity at each energy in bins of 0.005 meV, on up to eight randomly shifted k-meshes.", "BoltzTraP2 interpolated the bands from 1,476 k-points that symmetry leaves distinct, and misses further points near the edges by about 3 meV. The crystal's lattice planes lie up to 10.3 Å apart, so each k-point near a band edge was put on a line of 12 across the zone, at right angles to those planes. As a check, the sums were repeated with lines of half as many, and with a Fourier series that is smoother from one line to the next, and on a coarser mesh of the interpolated bands, each time with other random shifts. That changes the given tables of Seebeck coefficients and conductivities by 1% or less, with a coefficient's size taken as at least 86 μV/K and at most 500. The values along an axis are null wherever it conducts under 2% as well as the best, since the fit's errors of a few meV can exceed the bands' own dispersion along it.", "If the real crystal has a gap, even HSE06 may leave it too narrow or closed, since the structure was relaxed without one, which can move the bonds that set it.", "The undoped crystal's own electrons and holes change the coefficient by 10 μV/K or more up to 10²⁰ per cm³ at 300 K, up to 10²⁰ at 600 K and up to 10²¹ at 900 K, and the second set's often at heavier doping and lower temperature too. Those values, of which some even have their sign reversed, hang on the overlap, and on giving electrons and holes the same relaxation time.", "The undoped values hang on the overlap, and the coefficient above all on the assumption that electrons and holes have the same relaxation time. At 300, 600 and 900 K the two sets disagree even in its sign, so the bands alone don't settle it.", "The values without an axis are for grains of all orientations side by side. In so low a symmetry the axes are the conductivity's principal ones, which are found anew at each doping and temperature. It can conduct under 5% as well along the third as it does at best, so the coefficient there is of little use, and a few carriers of the other sign can set it.", "The highest power factor is sought among the dopings of 10¹⁷ to 10²¹ per cm³ that give the coefficient the carriers' own sign, and leave the Fermi level within 0.5 eV of the overlap. At 900 K it is still rising at one of those limits. At 300, 600 and 900 K its coefficient is under 100 μV/K in size, so the carriers' own conduction of heat would leave a poor thermoelectric.", "The remaining notes are on the crystal's structure and ground state.", "The crystal's relaxation moved far from the starting structure."]}, "run_times": {"this_property": ["r²SCAN single point (10 atoms, 36 k-points): 10 s on 4 vCPUs (AMD EPYC).", "r²SCAN single point (10 atoms, 336 k-points): 14 s on 16 vCPUs (AMD EPYC).", "r²SCAN single point with band energies, 3 runs (10 atoms, 168 k-points): from 9 s (bands at 20 k-points) to 17 s (bands at 252 k-points) on 16 vCPUs (AMD EPYC), summing to 38 s.", "r²SCAN+SOC single point with band energies, 12 runs (10 atoms, 192 k-points): from 28 s (bands at 8 k-points) to 56 s (bands at 81 k-points) on 16 vCPUs (AMD EPYC), summing to 9.1 min.", "Gaussian-process model of a hybrid's correction to the bands, 3 runs: 1 to 2 s each on 4 vCPUs (Intel Xeon), summing to 4 s.", "HSE06+SOC single point with band energies, 3 runs (10 atoms, 18 k-points, light settings): from 73 s (bands at 12 k-points) to 1.7 min (bands at 9 k-points) on 32 vCPUs (AMD EPYC), summing to 4.2 min.", "r²SCAN+SOC single point with band energies, 8 runs (10 atoms, 192 k-points, bands at 93 k-points): 93 s to 7.0 min each on 16 vCPUs (Intel Xeon), summing to 24 min.", "BoltzTraP2, band interpolation and Boltzmann transport, 4 runs (10 atoms, 12 bands): from 39 s to 97 s (both of those: 1,476 irreducible k-points) on 4 vCPUs (AMD EPYC), summing to 4.5 min.", "BoltzTraP2, band interpolation and search for valleys (10 atoms, 12 bands, 738 irreducible k-points): 22 s on 4 vCPUs (AMD EPYC).", "Together these used 12 vCPU-hours."]}}